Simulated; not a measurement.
{"formula": "Ti6FeTe2", "space_group": "P-62m", "property": "magnetic ground state among collinear orders", "method": {"name": "r²SCAN", "program": "dft", "known_error": "On metals of V to Ni other than oxides and halides in our tests, it told rightly whether a magnet has a net moment or is an antiferromagnet in 82 of 96, made strong magnets' net moments 14% too large on average, and gave moments to 13 of 22 that have no magnetic order. Its competing phases and elements may have used any of our builds. Put on one zero, their energies agreed within 0.13 meV per atom in nine of ten, but about one magnetic run in fifty ended in another state."}, "notes": ["The moments are spins alone, and a site's is that within a sphere whose radius is about 0.4 of its atom's shortest bond.", "A label such as Ti1 counts that element's sites, in the structure's order.", "The values with spin–orbit coupling rest on a further run, with no atom moved and the spins started along c. All the others leave it out.", "Moments that are too large can reverse the polarisation's sign, as they do in iron.", "In our tests r²SCAN made most magnetic metals' net moments too large, a few by over half. A weak moment can be several times too large, and even a large one may not be real."], "caution": "Some of these results are doubtful; see the notes after them.", "values": {"magnetic_order": "ferrimagnetic", "kind_of_order_is_decided_in_this_method": true, "net_moment_μB_per_formula_unit": 0.3, "magnetisation_T": 0.022, "site_moments_μB": {"Ti1": 0.1, "Ti2": -0.4, "Fe": 1.65}, "spin_polarisation_at_fermi_level_percent": -9, "with_spin_orbit": {"sizes_of_spin_moments_μB": {"Ti": {"from": 0.11, "to": 0.38}, "Fe": 1.6}, "net_spin_moment_μB_per_formula_unit": 0.31}, "without_it_on_the_same_k_points": {"sizes_of_spin_moments_μB": {"Ti": {"from": 0.11, "to": 0.38}, "Fe": 1.6}, "net_spin_moment_μB_per_formula_unit": 0.31}, "list_of_orders": [{"order": "parallel spins", "energy_meV_per_magnetic_atom": 0}, {"order": "spins opposed in none of the Fe–Fe pairs at 3.43 Å and 1/3 at 7.27 Å", "energy_meV_per_magnetic_atom": 18.6}, {"order": "spins opposed in none of the Fe–Fe pairs at 3.43 Å and 2/3 at 7.27 Å", "energy_meV_per_magnetic_atom": 35}, {"order": "spins opposed in half of the Fe–Fe pairs at 3.43 Å and none at 7.27 Å", "energy_meV_per_magnetic_atom": 44}, {"order": "spins opposed in all of the Fe–Fe pairs at 3.43 Å and none at 7.27 Å (1.0 μB on Fe)", "energy_meV_per_magnetic_atom": 89}]}, "structure": {"cell": {"a": 7.269, "c": 3.421}, "sites": [["Ti", "3f", 0.3958, 0, 0], ["Ti", "3g", 0.7594, 0, 0.5], ["Fe", "1a", 0, 0, 0], ["Te", "2d", "1/3", "2/3", 0.5]], "relaxed_in": "r²SCAN", "starting_structure": "a calculated one from the Alexandria database"}, "ground_state": {"method": "r²SCAN", "program": "dft", "energy_above_hull_meV_per_atom": 51}, "notes_on_the_results": {"notes": ["By their coarse meshes of k-points, the list's energies can be several meV off.", "The polarisation is averaged over about 0.1 eV, and is negative since it favours the minority spin.", "The sites' moments are largely cancelled by an opposed spin that is spread over the other atoms and between them.", "This is the lowest state found from 13 collinear starts. The list's distances and energies, per Fe, are from rougher runs with fewer k-points, on the structure relaxed from parallel spins. With the two compared states relaxed and with the full k-points, the best other state of short period whose large spins aren't parallel (spins opposed in none of the pairs at 3.43 Å and 2/3 at 7.27 Å) lies 36 meV per Fe higher. An order that turns over less often, as with two layers up and two down, or unevenly, as with one spin in four, lies closer to parallel spins, at +22 meV per Fe with the full k-points, but isn't counted as the best other state. At least one more order whose period is longer than the shortest in its direction lies closer too, and isn't counted either. The list leaves out further states, from +46 up."]}}